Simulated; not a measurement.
{"formula": "CsK3Cu2As2", "space_group": "Pm", "property": "spin–orbit splittings at the band edges", "method": {"name": "r²SCAN with spin–orbit coupling", "program": "dft", "known_error": "In our tests on 11 semiconductors with no atom heavier than tellurium, r²SCAN's split-off energies were typically 5% under the measured ones (in Carrier and Wei, arXiv:cond-mat/0403409), while its gaps are usually too narrow, and its spin splittings have had only one test against measurement (Sakano et al., arXiv:1205.3005)."}, "notes": ["The bands, and so the gap, were made self-consistent with spin–orbit coupling, with no atom moved."], "caution": "The crystal's structure or ground state is in some doubt; see the notes after the results.", "structure": {"cell": {"a": 6.006, "b": 5.873, "c": 6.871, "beta": 107.89}, "sites": [["Cs", "1a", 0, 0, 0], ["K", "1a", 0.3549, 0, 0.6817], ["K", "1b", 0.1078, 0.5, 0.3442], ["K", "1b", 0.7635, 0.5, 0.6689], ["Cu", "2c", 0.5636, 0.2581, 0.1833], ["As", "1a", 0.7622, 0, 0.4319], ["As", "1b", 0.3547, 0.5, 0.9257]], "relaxed_in": "r²SCAN+rVV10", "starting_structure": "a calculated one from the Open Quantum Materials Database"}, "values": {"r²SCAN_gap_without_the_coupling_eV": 1.1, "r²SCAN_gap_with_the_coupling_eV": 1.1, "valence_top_at": "Γ", "conduction_bottom_at": "Γ", "valence_spin_splitting_meV": 0, "valence_spin_splitting_coefficient_α_eV_Å": "under 0.05", "conduction_spin_splitting_meV": 0, "conduction_spin_splitting_coefficient_α_eV_Å": 0.11}, "ground_state": {"method": "r²SCAN+rVV10", "program": "dft", "energy_above_hull_meV_per_atom": 16, "magnetic_order": "none"}, "notes_on_the_results": {"notes": ["Without the coupling, neither edge is a threefold level that lies clear of the other bands, so no split-off energy is given.", "Spins at the valence edge: the band's two branches lie within 1 meV of each other. Near Γ they have no splitting that is linear in k, or one with a coefficient under 0.05 eV Å. The fit gives about 0.032, which is too small to be resolved here.", "Spins at the conduction edge: the band's two branches lie within 1 meV of each other. Near Γ they part by 2αk, with a linear coefficient α of 0.11 eV Å along [0 1 0] and next to nothing across it. The spins keep mostly to one axis, roughly along [2 0 −1]. Their component along it makes up 99% of their squared length, with each direction of k weighted by its splitting squared. Rashba's pattern makes up 58% of the spins' squared length, with the same weights.", "The remaining notes are on the crystal's structure and ground state.", "The crystal's relaxation moved far from the starting structure.", "At its size, the gap in r²SCAN+rVV10 is typically 20 to 40% too narrow, by our tests, and can be under half the real one."]}, "run_times": {"this_property": ["r²SCAN single point, 2 runs (8 atoms): 8 s (40 k-points) and 15 s (160 k-points) on 4 vCPUs (AMD EPYC).", "r²SCAN single point with band energies, 2 runs (8 atoms, 40 k-points): 8 s (bands at 5 k-points) and 23 s (bands at 113 k-points) on 4 vCPUs (AMD EPYC).", "r²SCAN+SOC single point with band energies (8 atoms, 40 k-points, with a search for the band edges over many further k-points): 50 s on 16 vCPUs (Intel Xeon).", "Together these used 17 vCPU-minutes."]}}